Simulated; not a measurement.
{"series": "H as an interstitial at the interfaces of CoSi (B20)", "what_changes": "the other material or the faces that meet", "about": "These values are gathered from the members' own records, and the series may have further members that aren't given here. A pair of members is compared in the methods that have both. The methods disagree on it if two put it in opposite orders, each by more than any stated margin, and it's otherwise too close to tell if one is within that margin. Signs are counted likewise. A percentage is null where the mean size is within the margin. Agreement between methods doesn't show that they're right.", "quantities": [{"quantity": "segregation energy, in eV: the guest's lowest form at the interface less its lowest in the bulk, so negative where it's bound", "methods_and_checks": [{"for": ["coincidence interface of B20 CoSi(001) with two sheets of graphene"], "about": "r²SCAN+rVV10 relaxations, from a learned potential's search, with the other methods as single points on those structures, scaled to their own lattices. They're at 0 K, with one guest in a small periodic cell. A guest is kept to its named sort of site, in the bulk too, though it may prefer another. In our tests on 6 cases at interfaces, twice the area moved the lowest segregation energy by 0.04 eV on average (8% of the mean size, and at most 0.11 eV), and the change in the work of separation by 0.07 eV on average (8% of the mean size, and at most 0.18 eV). Harder searches on other potentials found a form over 0.05 eV lower, in the bulk or at the interface, in none of 20 random cases, and on the faces in 4 of 20. None of those tests had a compound wire or SiO2. An added guest in a conducting compound has many forms. Too few measurements could be compared to pass or fail our segregation energies at interfaces. Against the only one, a loosely measured enthalpy at Al's interface with Al₂O₃, r²SCAN bound the guest too weakly, by 57% of the measured size."}, {"for": ["coincidence interface of B20 CoSi(001) with TiN(001)", "coincidence interface of B20 CoSi(001) with N-terminated TiN(111)", "coincidence interface of B20 CoSi(001) with Ru(0001)", "coincidence interface of B20 CoSi(001) with bcc Ta(110)", "coincidence interface of B20 CoSi(001) with Ti(0001)", "coincidence interface of B20 CoSi(001) with Ti-terminated TiN(111)", "coincidence interface of B20 CoSi(001) with Ta-terminated WC-type TaN(0001)", "coincidence interface of B20 CoSi(001) with O-terminated α-quartz SiO2(0001)"], "about": "r²SCAN relaxations, from a learned potential's search, with the other methods as single points on those structures, scaled to their own lattices. They're at 0 K, with one guest in a small periodic cell. A guest is kept to its named sort of site, in the bulk too, though it may prefer another. In our tests on 6 cases at interfaces, twice the area moved the lowest segregation energy by 0.04 eV on average (8% of the mean size, and at most 0.11 eV), and the change in the work of separation by 0.07 eV on average (8% of the mean size, and at most 0.18 eV). Harder searches on other potentials found a form over 0.05 eV lower, in the bulk or at the interface, in none of 20 random cases, and on the faces in 4 of 20. None of those tests had a compound wire or SiO2. An added guest in a conducting compound has many forms. Too few measurements could be compared to pass or fail our segregation energies at interfaces. Against the only one, a loosely measured enthalpy at Al's interface with Al₂O₃, r²SCAN bound the guest too weakly, by 57% of the measured size."}], "members": [{"member": "coincidence interface of B20 CoSi(001) with two sheets of graphene", "note": "r²SCAN gives CoSi moments here that are probably that functional's error, and which have moved its values at such interfaces by up to about 30%. So the other methods are the better guide. In r²SCAN+rVV10, at the interface, the final single point has forces of up to 0.38 eV/Å, so the form may lie somewhat lower. In r²SCAN+rVV10, at the interface, the cell without the guest is magnetic, which may be an artefact.", "r²SCAN+rVV10": -1.08, "rev-vdW-DF2": -0.87, "RPBE+D4": -0.85}, {"member": "coincidence interface of B20 CoSi(001) with TiN(001)", "note": "r²SCAN gives CoSi moments here that are probably that functional's error, and which have moved its values at such interfaces by up to about 30%. So the other methods are the better guide. In r²SCAN, at the interface, the cell without the guest is magnetic, which may be an artefact.", "r²SCAN": -0.74, "PBEsol": -0.65, "RPBE": -0.66}, {"member": "coincidence interface of B20 CoSi(001) with N-terminated TiN(111)", "note": "r²SCAN gives CoSi moments here that are probably that functional's error, and which have moved its values at such interfaces by up to about 30%. So the other methods are the better guide. In r²SCAN, at the interface, the cell without the guest is magnetic, which may be an artefact. In PBEsol and RPBE, at the interface, there's no value. Another form or spin state lies over 0.05 eV below r²SCAN's lowest there, in those methods.", "r²SCAN": -1.2}, {"member": "coincidence interface of B20 CoSi(001) with Ru(0001)", "note": "r²SCAN gives CoSi moments here that are probably that functional's error, and which have moved its values at such interfaces by up to about 30%. So the other methods are the better guide. In its lowest form at the interface the guest has slipped into or just under the first layer of the Ru, and deeper places there may be lower still. In r²SCAN, at the interface, the cell without the guest is magnetic, which may be an artefact.", "r²SCAN": -0.75, "PBEsol": -0.71, "RPBE": -0.72}, {"member": "coincidence interface of B20 CoSi(001) with bcc Ta(110)", "note": "r²SCAN gives CoSi moments here that are probably that functional's error, and which have moved its values at such interfaces by up to about 30%. So the other methods are the better guide. In its lowest form at the interface the guest has slipped into or just under the first layer of the Ta, and deeper places there may be lower still. In r²SCAN, at the interface, the cell without the guest is magnetic, which may be an artefact.", "r²SCAN": -1.37, "PBEsol": -1.21, "RPBE": -1.23}, {"member": "coincidence interface of B20 CoSi(001) with Ti(0001)", "note": "r²SCAN gives CoSi moments here that are probably that functional's error, and which have moved its values at such interfaces by up to about 30%. So the other methods are the better guide. In r²SCAN, at the interface, the cell without the guest is magnetic, which may be an artefact.", "r²SCAN": -1.66, "PBEsol": -1.48, "RPBE": -1.5}, {"member": "coincidence interface of B20 CoSi(001) with Ti-terminated TiN(111)", "note": "r²SCAN gives CoSi moments here that are probably that functional's error, and which have moved its values at such interfaces by up to about 30%. So the other methods are the better guide. In r²SCAN, at the interface, the cell without the guest is magnetic, which may be an artefact.", "r²SCAN": -1.2, "PBEsol": -1.05, "RPBE": -1.08}, {"member": "coincidence interface of B20 CoSi(001) with Ta-terminated WC-type TaN(0001)", "note": "r²SCAN gives CoSi moments here that are probably that functional's error, and which have moved its values at such interfaces by up to about 30%. So the other methods are the better guide. In r²SCAN, at the interface, the cell without the guest is magnetic, which may be an artefact.", "r²SCAN": -0.92, "PBEsol": -0.78, "RPBE": -0.85}, {"member": "coincidence interface of B20 CoSi(001) with O-terminated α-quartz SiO2(0001)", "note": "r²SCAN gives CoSi moments here that are probably that functional's error, and which have moved its values at such interfaces by up to about 30%. So the other methods are the better guide. In r²SCAN, at the interface, the cell without the guest is magnetic, which may be an artefact. In PBEsol and RPBE, at the interface, there's no value. Another form or spin state lies over 0.05 eV below r²SCAN's lowest there, in those methods.", "r²SCAN": -1.26}], "agreement": {"margin": 0.05, "all methods": {"on_each_member's_sign": {"agree": 7, "disagree": 0}, "on_each_pair's_order": {"agree": 14, "disagree": 0, "too_close_to_tell": 1}}, "PBEsol against r²SCAN": {"on_each_member's_sign": {"agree": 6, "disagree": 0}, "on_each_pair's_order": {"agree": 14, "disagree": 0, "too_close_to_tell": 1}, "mean_difference": 0.127, "mean_absolute_difference_as_percent_of_the_mean_size": 11.4, "mean_absolute_difference_in_changes_between_members_as_percent_of_their_mean_size": 13.6}, "RPBE against r²SCAN": {"on_each_member's_sign": {"agree": 6, "disagree": 0}, "on_each_pair's_order": {"agree": 14, "disagree": 0, "too_close_to_tell": 1}, "mean_difference": 0.1, "mean_absolute_difference_as_percent_of_the_mean_size": 9.0, "mean_absolute_difference_in_changes_between_members_as_percent_of_their_mean_size": 13.4}}}, {"quantity": "change in the ideal work of separation, in eV for each guest, when the interface is parted into two free faces, with the guest on the face of the wire", "methods_and_checks": [{"for": ["coincidence interface of B20 CoSi(001) with two sheets of graphene"], "about": "r²SCAN+rVV10 relaxations, from a learned potential's search, with the other methods as single points on those structures, scaled to their own lattices. They're at 0 K, with one guest in a small periodic cell. A guest is kept to its named sort of site, in the bulk too, though it may prefer another. In our tests on 6 cases at interfaces, twice the area moved the lowest segregation energy by 0.04 eV on average (8% of the mean size, and at most 0.11 eV), and the change in the work of separation by 0.07 eV on average (8% of the mean size, and at most 0.18 eV). Harder searches on other potentials found a form over 0.05 eV lower, in the bulk or at the interface, in none of 20 random cases, and on the faces in 4 of 20. None of those tests had a compound wire or SiO2. An added guest in a conducting compound has many forms. This sort missed its lab check, of the sign of a guest's effect on adhesion. With the guest in the lowest form that counted on either face, r²SCAN (in some cases r²SCAN+rVV10) had the right sign in 12 of 13 cases where it lowers a measured adhesion, and in 6 of 11 where it raises one (3 of 11 before we found values on oxides' faces unsound, and stopped counting them). With the guest kept on the wire's face those were 9 of 13 and 9 of 11. Most of the measurements are loose, and a bare face can be far more reactive than a real one."}, {"for": ["coincidence interface of B20 CoSi(001) with TiN(001)", "coincidence interface of B20 CoSi(001) with N-terminated TiN(111)", "coincidence interface of B20 CoSi(001) with Ru(0001)", "coincidence interface of B20 CoSi(001) with bcc Ta(110)", "coincidence interface of B20 CoSi(001) with Ti(0001)", "coincidence interface of B20 CoSi(001) with Ti-terminated TiN(111)", "coincidence interface of B20 CoSi(001) with Ta-terminated WC-type TaN(0001)", "coincidence interface of B20 CoSi(001) with O-terminated α-quartz SiO2(0001)"], "about": "r²SCAN relaxations, from a learned potential's search, with the other methods as single points on those structures, scaled to their own lattices. They're at 0 K, with one guest in a small periodic cell. A guest is kept to its named sort of site, in the bulk too, though it may prefer another. In our tests on 6 cases at interfaces, twice the area moved the lowest segregation energy by 0.04 eV on average (8% of the mean size, and at most 0.11 eV), and the change in the work of separation by 0.07 eV on average (8% of the mean size, and at most 0.18 eV). Harder searches on other potentials found a form over 0.05 eV lower, in the bulk or at the interface, in none of 20 random cases, and on the faces in 4 of 20. None of those tests had a compound wire or SiO2. An added guest in a conducting compound has many forms. This sort missed its lab check, of the sign of a guest's effect on adhesion. With the guest in the lowest form that counted on either face, r²SCAN (in some cases r²SCAN+rVV10) had the right sign in 12 of 13 cases where it lowers a measured adhesion, and in 6 of 11 where it raises one (3 of 11 before we found values on oxides' faces unsound, and stopped counting them). With the guest kept on the wire's face those were 9 of 13 and 9 of 11. Most of the measurements are loose, and a bare face can be far more reactive than a real one."}], "members": [{"member": "coincidence interface of B20 CoSi(001) with two sheets of graphene", "note": "r²SCAN gives CoSi moments here that are probably that functional's error, and which have moved its values at such interfaces by up to about 30%. So the other methods are the better guide. In r²SCAN+rVV10, at the interface, the final single point has forces of up to 0.38 eV/Å, so the form may lie somewhat lower. In r²SCAN+rVV10, at the interface, the cell without the guest is magnetic, which may be an artefact. In r²SCAN+rVV10 and RPBE+D4, on the faces, the cell without the guest is magnetic, which may be an artefact.", "r²SCAN+rVV10": -0.21, "rev-vdW-DF2": -0.16, "RPBE+D4": -0.26}, {"member": "coincidence interface of B20 CoSi(001) with TiN(001)", "note": "r²SCAN gives CoSi moments here that are probably that functional's error, and which have moved its values at such interfaces by up to about 30%. So the other methods are the better guide. In r²SCAN, at the interface, the cell without the guest is magnetic, which may be an artefact. In r²SCAN and RPBE, on the faces, the cell without the guest is magnetic, which may be an artefact.", "r²SCAN": -0.56, "PBEsol": -0.33, "RPBE": -0.41}, {"member": "coincidence interface of B20 CoSi(001) with N-terminated TiN(111)", "note": "r²SCAN gives CoSi moments here that are probably that functional's error, and which have moved its values at such interfaces by up to about 30%. So the other methods are the better guide. In r²SCAN, at the interface, the cell without the guest is magnetic, which may be an artefact. In PBEsol and RPBE, at the interface, there's no value. Another form or spin state lies over 0.05 eV below r²SCAN's lowest there, in those methods. In r²SCAN and RPBE, on the faces, the cell without the guest is magnetic, which may be an artefact.", "r²SCAN": -0.09}, {"member": "coincidence interface of B20 CoSi(001) with Ru(0001)", "note": "r²SCAN gives CoSi moments here that are probably that functional's error, and which have moved its values at such interfaces by up to about 30%. So the other methods are the better guide. In its lowest form at the interface the guest has slipped into or just under the first layer of the Ru, and deeper places there may be lower still. In r²SCAN, at the interface, the cell without the guest is magnetic, which may be an artefact. In r²SCAN and RPBE, on the faces, the cell without the guest is magnetic, which may be an artefact. The clean CoSi parts more easily within itself, so this isn't where the joint would break, and its own atoms may also gain by staying on the other face.", "r²SCAN": -0.49, "PBEsol": -0.27, "RPBE": -0.36}, {"member": "coincidence interface of B20 CoSi(001) with bcc Ta(110)", "note": "r²SCAN gives CoSi moments here that are probably that functional's error, and which have moved its values at such interfaces by up to about 30%. So the other methods are the better guide. In its lowest form at the interface the guest has slipped into or just under the first layer of the Ta, and deeper places there may be lower still. In r²SCAN, at the interface, the cell without the guest is magnetic, which may be an artefact. In r²SCAN and RPBE, on the faces, the cell without the guest is magnetic, which may be an artefact. The clean CoSi parts more easily within itself, so this isn't where the joint would break, and its own atoms may also gain by staying on the other face.", "r²SCAN": 0.08, "PBEsol": 0.24, "RPBE": 0.16}, {"member": "coincidence interface of B20 CoSi(001) with Ti(0001)", "note": "r²SCAN gives CoSi moments here that are probably that functional's error, and which have moved its values at such interfaces by up to about 30%. So the other methods are the better guide. In r²SCAN, at the interface, the cell without the guest is magnetic, which may be an artefact. In r²SCAN, PBEsol and RPBE, on the faces, the cell without the guest is magnetic, and the guest can change its moments. The clean CoSi parts more easily within itself, so this isn't where the joint would break, and its own atoms may also gain by staying on the other face.", "r²SCAN": 0.38, "PBEsol": 0.51, "RPBE": 0.44}, {"member": "coincidence interface of B20 CoSi(001) with Ti-terminated TiN(111)", "note": "r²SCAN gives CoSi moments here that are probably that functional's error, and which have moved its values at such interfaces by up to about 30%. So the other methods are the better guide. In r²SCAN, at the interface, the cell without the guest is magnetic, which may be an artefact. In r²SCAN, PBEsol and RPBE, on the faces, the cell without the guest is magnetic, and the guest can change its moments. The clean CoSi parts more easily within itself, so this isn't where the joint would break, and its own atoms may also gain by staying on the other face.", "r²SCAN": -0.1, "PBEsol": 0.08, "RPBE": 0.01}, {"member": "coincidence interface of B20 CoSi(001) with Ta-terminated WC-type TaN(0001)", "note": "r²SCAN gives CoSi moments here that are probably that functional's error, and which have moved its values at such interfaces by up to about 30%. So the other methods are the better guide. In r²SCAN, at the interface, the cell without the guest is magnetic, which may be an artefact. In r²SCAN and RPBE, on the faces, the cell without the guest is magnetic, which may be an artefact. The clean CoSi parts more easily within itself, so this isn't where the joint would break, and its own atoms may also gain by staying on the other face.", "r²SCAN": -0.34, "PBEsol": -0.18, "RPBE": -0.22}, {"member": "coincidence interface of B20 CoSi(001) with O-terminated α-quartz SiO2(0001)", "note": "r²SCAN gives CoSi moments here that are probably that functional's error, and which have moved its values at such interfaces by up to about 30%. So the other methods are the better guide. In r²SCAN, at the interface, the cell without the guest is magnetic, which may be an artefact. In PBEsol and RPBE, at the interface, there's no value. Another form or spin state lies over 0.05 eV below r²SCAN's lowest there, in those methods. In r²SCAN, PBEsol and RPBE, on the faces, the cell without the guest is magnetic, and the guest can change its moments. The clean CoSi parts more easily within itself, so this isn't where the joint would break, and its own atoms may also gain by staying on the other face. So its faces are metastable, and the value of a guest that disturbs them is unsure by up to about 1.7 eV. The bare oxygen-rich face is far more reactive than a real one, and the lowest way of pairing its oxygens wasn't searched for.", "r²SCAN": -0.37}], "agreement": {"margin": 0.05, "all methods": {"on_each_member's_sign": {"agree": 6, "disagree": 1}, "on_each_pair's_order": {"agree": 14, "disagree": 0, "too_close_to_tell": 1}}, "PBEsol against r²SCAN": {"on_each_member's_sign": {"agree": 5, "disagree": 1}, "on_each_pair's_order": {"agree": 15, "disagree": 0}, "mean_difference": 0.18, "mean_absolute_difference_as_percent_of_the_mean_size": 55.4, "mean_absolute_difference_in_changes_between_members_as_percent_of_their_mean_size": 10.5}, "RPBE against r²SCAN": {"on_each_member's_sign": {"agree": 5, "disagree": 0, "too_close_to_tell": 1}, "on_each_pair's_order": {"agree": 14, "disagree": 0, "too_close_to_tell": 1}, "mean_difference": 0.108, "mean_absolute_difference_as_percent_of_the_mean_size": 33.3, "mean_absolute_difference_in_changes_between_members_as_percent_of_their_mean_size": 9.2}}}, {"quantity": "change in the ideal work of separation, in eV for each guest, when the interface is parted into two free faces, with the guest on the face of the other material", "methods_and_checks": [{"for": ["coincidence interface of B20 CoSi(001) with two sheets of graphene"], "about": "r²SCAN+rVV10 relaxations, from a learned potential's search, with the other methods as single points on those structures, scaled to their own lattices. They're at 0 K, with one guest in a small periodic cell. A guest is kept to its named sort of site, in the bulk too, though it may prefer another. In our tests on 6 cases at interfaces, twice the area moved the lowest segregation energy by 0.04 eV on average (8% of the mean size, and at most 0.11 eV), and the change in the work of separation by 0.07 eV on average (8% of the mean size, and at most 0.18 eV). Harder searches on other potentials found a form over 0.05 eV lower, in the bulk or at the interface, in none of 20 random cases, and on the faces in 4 of 20. None of those tests had a compound wire or SiO2. An added guest in a conducting compound has many forms. This sort missed its lab check, of the sign of a guest's effect on adhesion. With the guest in the lowest form that counted on either face, r²SCAN (in some cases r²SCAN+rVV10) had the right sign in 12 of 13 cases where it lowers a measured adhesion, and in 6 of 11 where it raises one (3 of 11 before we found values on oxides' faces unsound, and stopped counting them). With the guest kept on the wire's face those were 9 of 13 and 9 of 11. Most of the measurements are loose, and a bare face can be far more reactive than a real one."}, {"for": ["coincidence interface of B20 CoSi(001) with TiN(001)", "coincidence interface of B20 CoSi(001) with N-terminated TiN(111)", "coincidence interface of B20 CoSi(001) with Ru(0001)", "coincidence interface of B20 CoSi(001) with bcc Ta(110)", "coincidence interface of B20 CoSi(001) with Ti(0001)", "coincidence interface of B20 CoSi(001) with Ti-terminated TiN(111)", "coincidence interface of B20 CoSi(001) with Ta-terminated WC-type TaN(0001)"], "about": "r²SCAN relaxations, from a learned potential's search, with the other methods as single points on those structures, scaled to their own lattices. They're at 0 K, with one guest in a small periodic cell. A guest is kept to its named sort of site, in the bulk too, though it may prefer another. In our tests on 6 cases at interfaces, twice the area moved the lowest segregation energy by 0.04 eV on average (8% of the mean size, and at most 0.11 eV), and the change in the work of separation by 0.07 eV on average (8% of the mean size, and at most 0.18 eV). Harder searches on other potentials found a form over 0.05 eV lower, in the bulk or at the interface, in none of 20 random cases, and on the faces in 4 of 20. None of those tests had a compound wire or SiO2. An added guest in a conducting compound has many forms. This sort missed its lab check, of the sign of a guest's effect on adhesion. With the guest in the lowest form that counted on either face, r²SCAN (in some cases r²SCAN+rVV10) had the right sign in 12 of 13 cases where it lowers a measured adhesion, and in 6 of 11 where it raises one (3 of 11 before we found values on oxides' faces unsound, and stopped counting them). With the guest kept on the wire's face those were 9 of 13 and 9 of 11. Most of the measurements are loose, and a bare face can be far more reactive than a real one."}], "members": [{"member": "coincidence interface of B20 CoSi(001) with two sheets of graphene", "note": "r²SCAN gives CoSi moments here that are probably that functional's error, and which have moved its values at such interfaces by up to about 30%. So the other methods are the better guide. In r²SCAN+rVV10, at the interface, the final single point has forces of up to 0.38 eV/Å, so the form may lie somewhat lower. In r²SCAN+rVV10, at the interface, the cell without the guest is magnetic, which may be an artefact. In r²SCAN+rVV10 and RPBE+D4, on the faces, the cell without the guest is magnetic, which may be an artefact.", "r²SCAN+rVV10": 1.7, "rev-vdW-DF2": 1.56, "RPBE+D4": 1.59}, {"member": "coincidence interface of B20 CoSi(001) with TiN(001)", "note": "r²SCAN gives CoSi moments here that are probably that functional's error, and which have moved its values at such interfaces by up to about 30%. So the other methods are the better guide. In r²SCAN, at the interface, the cell without the guest is magnetic, which may be an artefact. In r²SCAN and RPBE, on the faces, the cell without the guest is magnetic, which may be an artefact.", "r²SCAN": -0.04, "PBEsol": 0.36, "RPBE": 0.09}, {"member": "coincidence interface of B20 CoSi(001) with N-terminated TiN(111)", "note": "r²SCAN gives CoSi moments here that are probably that functional's error, and which have moved its values at such interfaces by up to about 30%. So the other methods are the better guide. In r²SCAN, at the interface, the cell without the guest is magnetic, which may be an artefact. In PBEsol and RPBE, at the interface, there's no value. Another form or spin state lies over 0.05 eV below r²SCAN's lowest there, in those methods. In r²SCAN and RPBE, on the faces, the cell without the guest is magnetic, which may be an artefact.", "r²SCAN": -1.05}, {"member": "coincidence interface of B20 CoSi(001) with Ru(0001)", "note": "r²SCAN gives CoSi moments here that are probably that functional's error, and which have moved its values at such interfaces by up to about 30%. So the other methods are the better guide. In its lowest form at the interface the guest has slipped into or just under the first layer of the Ru, and deeper places there may be lower still. In r²SCAN, at the interface, the cell without the guest is magnetic, which may be an artefact. In r²SCAN and RPBE, on the faces, the cell without the guest is magnetic, which may be an artefact. The clean CoSi parts more easily within itself, so this isn't where the joint would break, and its own atoms may also gain by staying on the other face.", "r²SCAN": -0.78, "PBEsol": -0.71, "RPBE": -0.69}, {"member": "coincidence interface of B20 CoSi(001) with bcc Ta(110)", "note": "r²SCAN gives CoSi moments here that are probably that functional's error, and which have moved its values at such interfaces by up to about 30%. So the other methods are the better guide. In its lowest form at the interface the guest has slipped into or just under the first layer of the Ta, and deeper places there may be lower still. In r²SCAN, at the interface, the cell without the guest is magnetic, which may be an artefact. In r²SCAN and RPBE, on the faces, the cell without the guest is magnetic, which may be an artefact. The clean CoSi parts more easily within itself, so this isn't where the joint would break, and its own atoms may also gain by staying on the other face.", "r²SCAN": -0.61, "PBEsol": -0.51, "RPBE": -0.58}, {"member": "coincidence interface of B20 CoSi(001) with Ti(0001)", "note": "r²SCAN gives CoSi moments here that are probably that functional's error, and which have moved its values at such interfaces by up to about 30%. So the other methods are the better guide. In r²SCAN, at the interface, the cell without the guest is magnetic, which may be an artefact. In r²SCAN, PBEsol and RPBE, on the faces, the cell without the guest is magnetic, and the guest can change its moments. The clean CoSi parts more easily within itself, so this isn't where the joint would break, and its own atoms may also gain by staying on the other face.", "r²SCAN": -0.47, "PBEsol": -0.41, "RPBE": -0.47}, {"member": "coincidence interface of B20 CoSi(001) with Ti-terminated TiN(111)", "note": "r²SCAN gives CoSi moments here that are probably that functional's error, and which have moved its values at such interfaces by up to about 30%. So the other methods are the better guide. In r²SCAN, at the interface, the cell without the guest is magnetic, which may be an artefact. In r²SCAN, PBEsol and RPBE, on the faces, the cell without the guest is magnetic, and the guest can change its moments. The clean CoSi parts more easily within itself, so this isn't where the joint would break, and its own atoms may also gain by staying on the other face.", "r²SCAN": -1.03, "PBEsol": -0.98, "RPBE": -1.01}, {"member": "coincidence interface of B20 CoSi(001) with Ta-terminated WC-type TaN(0001)", "note": "r²SCAN gives CoSi moments here that are probably that functional's error, and which have moved its values at such interfaces by up to about 30%. So the other methods are the better guide. In r²SCAN, at the interface, the cell without the guest is magnetic, which may be an artefact. In r²SCAN and RPBE, on the faces, the cell without the guest is magnetic, which may be an artefact. The clean CoSi parts more easily within itself, so this isn't where the joint would break, and its own atoms may also gain by staying on the other face.", "r²SCAN": -1.45, "PBEsol": -1.31, "RPBE": -1.31}], "agreement": {"margin": 0.05, "all methods": {"on_each_member's_sign": {"agree": 6, "disagree": 0, "too_close_to_tell": 1}, "on_each_pair's_order": {"agree": 15, "disagree": 0}}, "PBEsol against r²SCAN": {"on_each_member's_sign": {"agree": 5, "disagree": 0, "too_close_to_tell": 1}, "on_each_pair's_order": {"agree": 15, "disagree": 0}, "mean_difference": 0.137, "mean_absolute_difference_as_percent_of_the_mean_size": 18.7, "mean_absolute_difference_in_changes_between_members_as_percent_of_their_mean_size": 22.7}, "RPBE against r²SCAN": {"on_each_member's_sign": {"agree": 5, "disagree": 0, "too_close_to_tell": 1}, "on_each_pair's_order": {"agree": 15, "disagree": 0}, "mean_difference": 0.0683, "mean_absolute_difference_as_percent_of_the_mean_size": 9.4, "mean_absolute_difference_in_changes_between_members_as_percent_of_their_mean_size": 12.2}}}]}